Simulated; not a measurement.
{"formula": "LiN3", "space_group": "C2/m", "property": "the elastic constants, and the bulk, shear and Young's moduli", "method": {"name": "small strains, starting from the crystal as relaxed in vdW-DF-cx", "program": "VASP 6.6.1", "run_in": "vdW-DF-cx", "as_run": ["VASP strained the relaxed crystal, in vdW-DF-cx."], "by_quantity": ["bulk modulus: vdW-DF-cx, Hill's mean"], "in_general": "The cell is strained slightly along each independent direction, its atoms are relaxed, and the elastic constants are read from the stresses, in the ground state's own method and magnetic order. The moduli are Hill's means for a dense polycrystal at 0 K. They say how a perfect crystal gives at first, and nothing of when it yields or breaks. Our DFT code, VASP or ABINIT gives the forces and stresses, and our own scripts fit the constants to them. Outside our DFT code they also relax the atoms, and they correct VASP's stress for its cutoff."}, "notes": ["VASP strained the relaxed crystal, in vdW-DF-cx."], "caution": "Some of these results are doubtful; see the notes after them.", "values": {"bulk_modulus_in_GPa": 35, "shear_modulus_in_GPa": 15, "Young's_modulus_in_GPa": 40}, "structure": {"cell": {"a": 5.554, "b": 3.303, "c": 4.88, "beta": 104.92}, "sites": [["Li", "2a", 0, 0, 0], ["N", "2d", 0, 0.5, 0.5], ["N", "4i", 0.3857, 0, 0.2596]], "relaxed_in": "vdW-DF-cx", "starting_structure": "a calculated one from the Materials Project"}, "notes_on_the_results": {"notes": ["Elastic constants in GPa (atoms relaxed under strains of about 1%, x along a and y in the plane of a and b): C₁₁ = 66.7, C₁₂ = 17.0, C₁₃ = 15.4, C₂₂ = 55.2, C₂₃ = 18.7, C₃₃ = 142, C₄₄ = 2.3, C₅₅ = 22.5, C₆₆ = 22.1, C₁₅ = 12.2, C₂₅ = 2.5, C₃₅ = 29.2, C₄₆ = −2.9.", "A polycrystal, by Hill's mean: bulk modulus 35.3 GPa, shear modulus 15.2 GPa, Young's modulus 39.9 GPa, Poisson's ratio 0.31. The crystal is so anisotropic that the mean is only a rough guide, since Reuss's and Voigt's bounds put the bulk modulus between 29.8 and 40.7 GPa and the shear modulus between 6.9 and 23.6 GPa."]}, "run_times": {"this_calculation": ["The learned potential PET-OMat, finite-difference Hessian to precondition DFT's relaxation, 9 runs (4 atoms): 11 to 13 s each on 4 vCPUs (Intel Xeon), summing to 1.8 min.", "VASP, vdW-DF-cx relaxation in a fixed cell for the elastic constants, 9 runs (4 atoms, 405 k-points): from 34 s (2 steps) to 2.3 min (4 steps) on 16 vCPUs, summing to 12 min.", "Together these used 3.4 vCPU-hours."]}}